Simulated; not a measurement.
{"series": "CNH* → CN* + H*, on the clean faces of conductors", "what_changes": "the face", "about": "These values are gathered from the members' own records, and the series may have further members that aren't given here. A pair of members is compared in the methods that have both. The methods disagree on it if two put it in opposite orders, each by more than any stated margin, and it's otherwise too close to tell if one is within that margin. Signs are counted likewise. A percentage is null where the mean size is within the margin. Agreement between methods doesn't show that they're right.", "quantities": [{"quantity": "the reaction's energy, in eV", "methods_and_checks": ["Plane-wave PAW DFT. rev-vdW-DF2 made the structures and vibrations, from starts that learned potentials proposed, and r²SCAN+rVV10, optB88-vdW and RPBE are single points on those structures. optB88-vdW is close kin to rev-vdW-DF2, so their agreement shows little, and RPBE has no dispersion, so it binds large fragments too weakly. A star marks what is adsorbed. Each fragment is alone in its cell on a clean face, where a film that grows is crowded and rough. Energies are electronic, with no zero-point energy unless they say so. Against 9 binding energies of H, O and small molecules on Ru, Rh and Ir, derived from measurements, the mean absolute error was 0.33 eV (29% of the mean size) in rev-vdW-DF2, 0.49 (43%) in r²SCAN+rVV10, 0.33 (29%) in optB88-vdW and 0.29 (25%) in RPBE. In rev-vdW-DF2, all of them were too strong. RPBE's error is mostly that of NH₃ and two alkanes, which it binds too weakly or not at all. In rev-vdW-DF2, 7 differences between them of over 0.2 eV (0.61 on average) were 25% off, and 100% had the right sign. So rev-vdW-DF2 missed our pass mark (0.2 eV and 25%, with differences under 50% off and 85% right in sign). Trends between faces are barely tested. No measured case had a halogen, a precursor or a large ligand, or was on Mo or a compound."], "members": [{"member": "Al₃Sc(111)", "note": "CN* moves an atom of the slab by 0.82 Å, so it doesn't simply lie on the face as that was cut.", "rev-vdW-DF2": -0.52, "r²SCAN+rVV10": -0.49, "optB88-vdW": -0.57, "RPBE": -0.36}, {"member": "Al₃Ta(110)", "rev-vdW-DF2": 0.03, "r²SCAN+rVV10": -0.08, "optB88-vdW": -0.03, "RPBE": 0.01}, {"member": "Al₃Ti(110)", "rev-vdW-DF2": -0.1, "r²SCAN+rVV10": 0.0, "optB88-vdW": -0.14, "RPBE": 0.11}, {"member": "C49-TiSi₂(021)", "rev-vdW-DF2": -0.05, "r²SCAN+rVV10": -0.12, "optB88-vdW": -0.05, "RPBE": -0.06}, {"member": "C54-TiSi₂(111)", "note": "CNH* moves an atom of the slab by 0.96 Å, so it doesn't simply lie on the face as that was cut. CN* moves an atom of the slab by 0.82 Å, so it doesn't simply lie on the face as that was cut.", "rev-vdW-DF2": -0.01, "r²SCAN+rVV10": 0.06, "optB88-vdW": 0.0, "RPBE": 0.03}, {"member": "C54-TiSi₂(131)", "rev-vdW-DF2": 0.02, "r²SCAN+rVV10": 0.01, "optB88-vdW": 0.07, "RPBE": 0.09}, {"member": "Co(0001)", "rev-vdW-DF2": -0.43, "r²SCAN+rVV10": -0.73, "optB88-vdW": -0.37, "RPBE": -0.18}, {"member": "CoAl(110)", "rev-vdW-DF2": -0.46, "r²SCAN+rVV10": -0.54, "optB88-vdW": -0.48, "RPBE": -0.39}, {"member": "CoSi(100)", "rev-vdW-DF2": 0.38, "r²SCAN+rVV10": 0.31, "optB88-vdW": 0.38, "RPBE": 0.5}, {"member": "CoSi₂(110)", "rev-vdW-DF2": 0.12, "r²SCAN+rVV10": -0.19, "optB88-vdW": 0.19, "RPBE": 0.44}, {"member": "CoSi₂(111)", "rev-vdW-DF2": 0.02, "r²SCAN+rVV10": -0.09, "optB88-vdW": 0.01, "RPBE": 0.18}, {"member": "CsCl-type RuSi(110)", "rev-vdW-DF2": 0.45, "r²SCAN+rVV10": 0.44, "optB88-vdW": 0.45, "RPBE": 0.61}, {"member": "Cu(111)", "rev-vdW-DF2": -0.15, "r²SCAN+rVV10": -0.32, "optB88-vdW": -0.19, "RPBE": -0.16}, {"member": "D0₂₃-ZrAl₃(110)", "rev-vdW-DF2": -0.28, "r²SCAN+rVV10": -0.4, "optB88-vdW": -0.37, "RPBE": -0.63}, {"member": "HfN(100)", "rev-vdW-DF2": -0.84, "r²SCAN+rVV10": -1.02, "optB88-vdW": -0.99, "RPBE": -1.03}, {"member": "HfSi(210)", "rev-vdW-DF2": -0.01, "r²SCAN+rVV10": 0.01, "optB88-vdW": -0.01, "RPBE": 0.05}, {"member": "Ir(111)", "rev-vdW-DF2": 0.43, "r²SCAN+rVV10": 0.3, "optB88-vdW": 0.46, "RPBE": 0.62}, {"member": "IrAl(110)", "rev-vdW-DF2": 0.04, "r²SCAN+rVV10": 0.0, "optB88-vdW": 0.01, "RPBE": 0.2}, {"member": "IrSi(011)", "rev-vdW-DF2": 0.36, "r²SCAN+rVV10": 0.25, "optB88-vdW": 0.34, "RPBE": 0.36}, {"member": "MnP-type RhSi(011)", "rev-vdW-DF2": 0.01, "r²SCAN+rVV10": -0.15, "optB88-vdW": -0.16, "RPBE": -0.35}, {"member": "Mo(110)", "rev-vdW-DF2": -0.74, "r²SCAN+rVV10": -0.81, "optB88-vdW": -0.74, "RPBE": -0.72}, {"member": "Mo(111)", "rev-vdW-DF2": -0.64, "r²SCAN+rVV10": -0.74, "optB88-vdW": -0.62, "RPBE": -0.58}, {"member": "Mo(321)", "rev-vdW-DF2": -0.81, "r²SCAN+rVV10": -0.95, "optB88-vdW": -0.81, "RPBE": -0.77}, {"member": "Mo₃Si(110)", "rev-vdW-DF2": 0.35, "r²SCAN+rVV10": 0.32, "optB88-vdW": 0.45, "RPBE": 0.63}, {"member": "Mo₅Si₃(110)", "rev-vdW-DF2": -0.41, "r²SCAN+rVV10": -0.44, "optB88-vdW": -0.48, "RPBE": -0.45}, {"member": "NbSi₂(10-12)", "rev-vdW-DF2": 0.2, "r²SCAN+rVV10": 0.27, "optB88-vdW": 0.23, "RPBE": 0.22}, {"member": "Ni(111)", "rev-vdW-DF2": 0.0, "r²SCAN+rVV10": -0.34, "optB88-vdW": 0.05, "RPBE": 0.26}, {"member": "NiAl(100)", "rev-vdW-DF2": 0.07, "r²SCAN+rVV10": 0.14, "optB88-vdW": -0.03, "RPBE": 0.13}, {"member": "NiAl(110)", "rev-vdW-DF2": -0.06, "r²SCAN+rVV10": -0.19, "optB88-vdW": -0.07, "RPBE": -0.08}, {"member": "NiSi(010)", "rev-vdW-DF2": -0.14, "r²SCAN+rVV10": -0.23, "optB88-vdW": -0.19, "RPBE": -0.1}, {"member": "NiSi(111)", "rev-vdW-DF2": -0.26, "r²SCAN+rVV10": -0.31, "optB88-vdW": -0.29, "RPBE": -0.17}, {"member": "NiSi₂(111)", "rev-vdW-DF2": -0.31, "r²SCAN+rVV10": -0.52, "optB88-vdW": -0.42, "RPBE": -0.61}, {"member": "Ni₂Al₃(10-11)", "rev-vdW-DF2": -0.18, "r²SCAN+rVV10": -0.07, "optB88-vdW": -0.3, "RPBE": -0.12}, {"member": "Pt(111)", "rev-vdW-DF2": 0.56, "r²SCAN+rVV10": 0.36, "optB88-vdW": 0.63, "RPBE": 0.74}, {"member": "PtSi(011)", "rev-vdW-DF2": -1.06, "r²SCAN+rVV10": -1.23, "optB88-vdW": -1.13, "RPBE": -1.17}, {"member": "Rh(111)", "rev-vdW-DF2": 0.21, "r²SCAN+rVV10": 0.03, "optB88-vdW": 0.24, "RPBE": 0.37}, {"member": "RhAl(110)", "rev-vdW-DF2": -0.12, "r²SCAN+rVV10": -0.24, "optB88-vdW": -0.1, "RPBE": 0.1}, {"member": "Ru(0001)", "rev-vdW-DF2": -0.2, "r²SCAN+rVV10": -0.31, "optB88-vdW": -0.18, "RPBE": -0.16}, {"member": "Ru(10-11)", "rev-vdW-DF2": -0.28, "r²SCAN+rVV10": -0.38, "optB88-vdW": -0.28, "RPBE": -0.28}, {"member": "Ru(10-15)", "rev-vdW-DF2": -0.19, "r²SCAN+rVV10": -0.26, "optB88-vdW": -0.19, "RPBE": -0.19}, {"member": "RuAl(100)", "rev-vdW-DF2": -0.17, "r²SCAN+rVV10": -0.14, "optB88-vdW": -0.35, "RPBE": -0.57}, {"member": "RuAl(110)", "rev-vdW-DF2": -0.2, "r²SCAN+rVV10": -0.35, "optB88-vdW": -0.19, "RPBE": -0.07}, {"member": "ScSi(010)", "rev-vdW-DF2": -0.58, "r²SCAN+rVV10": -0.64, "optB88-vdW": -0.7, "RPBE": -0.81}, {"member": "TaSi₂(10-12)", "note": "CN* moves an atom of the slab by 1.36 Å, so it doesn't simply lie on the face as that was cut.", "rev-vdW-DF2": 0.28, "r²SCAN+rVV10": 0.23, "optB88-vdW": 0.22, "RPBE": 0.32}, {"member": "TiN(100)", "rev-vdW-DF2": -0.2, "r²SCAN+rVV10": -0.44, "optB88-vdW": -0.43, "RPBE": -0.42}, {"member": "TiSi(210)", "rev-vdW-DF2": -0.05, "r²SCAN+rVV10": -0.06, "optB88-vdW": -0.04, "RPBE": 0.04}, {"member": "Ti₅Si₃(0001)", "note": "CNH* has no spin in r²SCAN+rVV10, which would make the slab a stronger magnet. Its energy includes rev-vdW-DF2's change with spin less the clean slab's, of -0.02 eV. CNH* had the program's warning on its electronic state: unconfirmed state. CNH* has an atom of C sunk below the slab's outer ones, and lies 0.29 eV in rev-vdW-DF2 under its lowest pose without that. Sites under a face weren't sought, so another face's or fragment's may have been missed. CN* has no spin in r²SCAN+rVV10, which would make the slab a stronger magnet. Its energy includes rev-vdW-DF2's change with spin less the clean slab's, of 0.00 eV. CN* had the program's warning on its electronic state: unconfirmed state. H* has no spin in r²SCAN+rVV10, which would make the slab a stronger magnet. Its energy includes rev-vdW-DF2's change with spin less the clean slab's, of -0.03 eV. H* had the program's warning on its electronic state: changed order, unconfirmed state.", "rev-vdW-DF2": -0.94, "r²SCAN+rVV10": -1.03, "optB88-vdW": -1.01, "RPBE": -1.24}, {"member": "W(110)", "rev-vdW-DF2": -0.83, "r²SCAN+rVV10": -0.95, "optB88-vdW": -0.81, "RPBE": -0.83}, {"member": "ZrSi₂(021)", "rev-vdW-DF2": -0.47, "r²SCAN+rVV10": -0.57, "optB88-vdW": -0.52, "RPBE": -0.67}, {"member": "hexagonal MoSi₂(10-11)", "note": "CN* moves an atom of the slab by 0.99 Å, so it doesn't simply lie on the face as that was cut.", "rev-vdW-DF2": -0.02, "r²SCAN+rVV10": -0.06, "optB88-vdW": -0.11, "RPBE": -0.2}, {"member": "tetragonal MoSi₂(110)", "rev-vdW-DF2": 0.33, "r²SCAN+rVV10": 0.38, "optB88-vdW": 0.37, "RPBE": 0.44}, {"member": "tetragonal MoSi₂(112)", "rev-vdW-DF2": -0.12, "r²SCAN+rVV10": -0.18, "optB88-vdW": -0.27, "RPBE": -0.63}, {"member": "tetragonal WSi₂(112)", "note": "CNH* moves distant atoms of the slab by up to 0.55 Å, so its energy may include a change of the face itself.", "rev-vdW-DF2": -0.2, "r²SCAN+rVV10": -0.23, "optB88-vdW": -0.35, "RPBE": -0.7}, {"member": "β-Mo₂N(001)", "note": "CNH* had the program's warning on its electronic state: density in vacuum.", "rev-vdW-DF2": -0.26, "r²SCAN+rVV10": -0.29, "optB88-vdW": -0.24, "RPBE": -0.19}, {"member": "γ-TiAl(110)", "rev-vdW-DF2": -0.38, "r²SCAN+rVV10": -0.33, "optB88-vdW": -0.44, "RPBE": -0.19}, {"member": "δ-Ni₂Si(100)", "rev-vdW-DF2": -0.12, "r²SCAN+rVV10": -0.14, "optB88-vdW": -0.13, "RPBE": -0.15}, {"member": "ε-TaN(10-11)", "rev-vdW-DF2": -0.71, "r²SCAN+rVV10": -0.72, "optB88-vdW": -0.75, "RPBE": -0.73}, {"member": "η₂-CuAl(001)", "rev-vdW-DF2": -0.56, "r²SCAN+rVV10": -0.6, "optB88-vdW": -0.72, "RPBE": -0.76}, {"member": "θ-CuAl₂(001)", "note": "CN* moves an atom of the slab by 0.77 Å, so it doesn't simply lie on the face as that was cut.", "rev-vdW-DF2": 0.15, "r²SCAN+rVV10": -0.06, "optB88-vdW": 0.02, "RPBE": 0.0}, {"member": "θ-CuAl₂(101)", "rev-vdW-DF2": -0.01, "r²SCAN+rVV10": -0.31, "optB88-vdW": -0.03, "RPBE": -0.3}], "agreement": {"margin": 0.05, "all methods but RPBE": {"on_each_member's_sign": {"agree": 43, "disagree": 2, "too_close_to_tell": 15}, "on_each_pair's_order": {"agree": 1388, "disagree": 113, "too_close_to_tell": 269}}, "all methods": {"on_each_member's_sign": {"agree": 42, "disagree": 6, "too_close_to_tell": 12}, "on_each_pair's_order": {"agree": 1300, "disagree": 207, "too_close_to_tell": 263}}, "r²SCAN+rVV10 against rev-vdW-DF2": {"on_each_member's_sign": {"agree": 44, "disagree": 2, "too_close_to_tell": 14}, "on_each_pair's_order": {"agree": 1453, "disagree": 59, "too_close_to_tell": 258}, "mean_difference": -0.0847, "mean_absolute_difference_as_percent_of_the_mean_size": 34.7, "mean_absolute_difference_in_changes_between_members_as_percent_of_their_mean_size": 27.6}, "optB88-vdW against rev-vdW-DF2": {"on_each_member's_sign": {"agree": 46, "disagree": 0, "too_close_to_tell": 14}, "on_each_pair's_order": {"agree": 1520, "disagree": 22, "too_close_to_tell": 228}, "mean_difference": -0.035, "mean_absolute_difference_as_percent_of_the_mean_size": 18.9, "mean_absolute_difference_in_changes_between_members_as_percent_of_their_mean_size": 19.2}, "RPBE against rev-vdW-DF2": {"on_each_member's_sign": {"agree": 45, "disagree": 2, "too_close_to_tell": 13}, "on_each_pair's_order": {"agree": 1419, "disagree": 113, "too_close_to_tell": 238}, "mean_difference": -0.0085, "mean_absolute_difference_as_percent_of_the_mean_size": 48.5, "mean_absolute_difference_in_changes_between_members_as_percent_of_their_mean_size": 51.9}}}, {"quantity": "the barrier, as the rise from the reactants to the highest of them, the top and the products, in eV", "methods_and_checks": ["Plane-wave PAW DFT. rev-vdW-DF2 made the structures and vibrations, from starts that learned potentials proposed, and r²SCAN+rVV10, optB88-vdW and RPBE are single points on those structures. optB88-vdW is close kin to rev-vdW-DF2, so their agreement shows little, and RPBE has no dispersion, so it binds large fragments too weakly. A star marks what is adsorbed. Each fragment is alone in its cell on a clean face, where a film that grows is crowded and rough. Energies are electronic, with no zero-point energy unless they say so. Against 15 barriers of small molecules on Ru, Rh, Ir and NiAl, derived from measurements (three are those of functionals that match molecular beams, one of them RPBE), the mean absolute error was 0.41 eV (46% of the mean size) in rev-vdW-DF2, 0.50 (55%) in r²SCAN+rVV10, 0.35 (39%) in optB88-vdW and 0.16 (18%) in RPBE. On average rev-vdW-DF2 put the 7 from the gas 0.56 eV (77%) too low, the 5 splittings on the surface 0.29 eV (31%) too low and the 3 recombinations 0.28 eV (22%) too high. In rev-vdW-DF2, 29 differences between them of over 0.2 eV (0.87 on average) were 58% off, and 86% had the right sign. So rev-vdW-DF2 missed our pass mark (0.2 eV and 25%, with differences under 50% off and 85% right in sign). RPBE met it. Trends between faces are barely tested. No measured case had a halogen, a precursor or a large ligand, or was on Mo or a silicide."], "members": [{"member": "Al₃Sc(111)", "note": "CN* moves an atom of the slab by 0.82 Å, so it doesn't simply lie on the face as that was cut.", "rev-vdW-DF2": 0.96, "r²SCAN+rVV10": 1.13, "optB88-vdW": 1.01, "RPBE": 0.68}, {"member": "Al₃Ta(110)", "rev-vdW-DF2": 1.04, "r²SCAN+rVV10": 1.08, "optB88-vdW": 1.03, "RPBE": 1.08}, {"member": "Al₃Ti(110)", "rev-vdW-DF2": 1.09, "r²SCAN+rVV10": 1.24, "optB88-vdW": 1.07, "RPBE": 1.19}, {"member": "C49-TiSi₂(021)", "rev-vdW-DF2": 1.03, "r²SCAN+rVV10": 0.99, "optB88-vdW": 1.01, "RPBE": 0.86}, {"member": "C54-TiSi₂(111)", "note": "CNH* moves an atom of the slab by 0.96 Å, so it doesn't simply lie on the face as that was cut. CN* moves an atom of the slab by 0.82 Å, so it doesn't simply lie on the face as that was cut.", "rev-vdW-DF2": 1.04, "r²SCAN+rVV10": 1.07, "optB88-vdW": 1.09, "RPBE": 0.96}, {"member": "C54-TiSi₂(131)", "rev-vdW-DF2": 1.04, "r²SCAN+rVV10": 1.01, "optB88-vdW": 1.11, "RPBE": 1.0}, {"member": "Co(0001)", "rev-vdW-DF2": 0.74, "r²SCAN+rVV10": 0.54, "optB88-vdW": 0.8, "RPBE": 0.89}, {"member": "CoAl(110)", "rev-vdW-DF2": 0.62, "r²SCAN+rVV10": 0.67, "optB88-vdW": 0.63, "RPBE": 0.62}, {"member": "CoSi(100)", "rev-vdW-DF2": 1.09, "r²SCAN+rVV10": 1.18, "optB88-vdW": 1.1, "RPBE": 1.22}, {"member": "CoSi₂(110)", "rev-vdW-DF2": 0.78, "r²SCAN+rVV10": 0.65, "optB88-vdW": 0.9, "RPBE": 1.0}, {"member": "CoSi₂(111)", "rev-vdW-DF2": 1.22, "r²SCAN+rVV10": 1.24, "optB88-vdW": 1.28, "RPBE": 1.31}, {"member": "CsCl-type RuSi(110)", "rev-vdW-DF2": 1.24, "r²SCAN+rVV10": 1.35, "optB88-vdW": 1.24, "RPBE": 1.4}, {"member": "Cu(111)", "rev-vdW-DF2": 0.97, "r²SCAN+rVV10": 0.87, "optB88-vdW": 0.99, "RPBE": 1.07}, {"member": "D0₂₃-ZrAl₃(110)", "rev-vdW-DF2": 0.94, "r²SCAN+rVV10": 1.06, "optB88-vdW": 0.92, "RPBE": 0.87}, {"member": "HfN(100)", "rev-vdW-DF2": 0.87, "r²SCAN+rVV10": 0.87, "optB88-vdW": 0.84, "RPBE": 0.78}, {"member": "HfSi(210)", "rev-vdW-DF2": 1.0, "r²SCAN+rVV10": 1.0, "optB88-vdW": 1.0, "RPBE": 0.83}, {"member": "Ir(111)", "rev-vdW-DF2": 1.24, "r²SCAN+rVV10": 1.27, "optB88-vdW": 1.38, "RPBE": 1.55}, {"member": "IrAl(110)", "rev-vdW-DF2": 0.95, "r²SCAN+rVV10": 1.0, "optB88-vdW": 0.98, "RPBE": 1.1}, {"member": "IrSi(011)", "rev-vdW-DF2": 1.25, "r²SCAN+rVV10": 1.31, "optB88-vdW": 1.33, "RPBE": 1.33}, {"member": "MnP-type RhSi(011)", "rev-vdW-DF2": 0.95, "r²SCAN+rVV10": 0.89, "optB88-vdW": 0.91, "RPBE": 0.88}, {"member": "Mo(110)", "rev-vdW-DF2": 0.96, "r²SCAN+rVV10": 0.99, "optB88-vdW": 0.97, "RPBE": 0.87}, {"member": "Mo(111)", "rev-vdW-DF2": 0.87, "r²SCAN+rVV10": 0.88, "optB88-vdW": 0.94, "RPBE": 0.96}, {"member": "Mo(321)", "rev-vdW-DF2": 1.01, "r²SCAN+rVV10": 1.01, "optB88-vdW": 1.1, "RPBE": 1.11}, {"member": "Mo₃Si(110)", "rev-vdW-DF2": 0.9, "r²SCAN+rVV10": 0.86, "optB88-vdW": 0.94, "RPBE": 1.02}, {"member": "Mo₅Si₃(110)", "rev-vdW-DF2": 0.76, "r²SCAN+rVV10": 0.78, "optB88-vdW": 0.76, "RPBE": 0.74}, {"member": "NbSi₂(10-12)", "note": "The top moves an atom of the slab by 1.09 Å, so it doesn't simply lie on the face as that was cut.", "rev-vdW-DF2": 1.37, "r²SCAN+rVV10": 1.46, "optB88-vdW": 1.37, "RPBE": 1.41}, {"member": "Ni(111)", "rev-vdW-DF2": 1.05, "r²SCAN+rVV10": 0.89, "optB88-vdW": 1.09, "RPBE": 1.18}, {"member": "NiAl(100)", "rev-vdW-DF2": 1.64, "r²SCAN+rVV10": 1.82, "optB88-vdW": 1.59, "RPBE": 1.56}, {"member": "NiAl(110)", "rev-vdW-DF2": 0.93, "r²SCAN+rVV10": 0.95, "optB88-vdW": 0.96, "RPBE": 0.91}, {"member": "NiSi(010)", "rev-vdW-DF2": 0.87, "r²SCAN+rVV10": 0.93, "optB88-vdW": 0.89, "RPBE": 0.95}, {"member": "NiSi(111)", "rev-vdW-DF2": 1.16, "r²SCAN+rVV10": 1.21, "optB88-vdW": 1.16, "RPBE": 1.2}, {"member": "NiSi₂(111)", "rev-vdW-DF2": 0.64, "r²SCAN+rVV10": 0.58, "optB88-vdW": 0.61, "RPBE": 0.49}, {"member": "Ni₂Al₃(10-11)", "rev-vdW-DF2": 1.51, "r²SCAN+rVV10": 1.74, "optB88-vdW": 1.48, "RPBE": 1.52}, {"member": "Pt(111)", "rev-vdW-DF2": 1.12, "r²SCAN+rVV10": 1.02, "optB88-vdW": 1.19, "RPBE": 1.33}, {"member": "PtSi(011)", "note": "The saddle's mode hardly changes the reacting N–H distance, so it's mainly another motion, such as a turn, a slide or an approach to the slab.", "rev-vdW-DF2": 0.23, "r²SCAN+rVV10": 0.26, "optB88-vdW": 0.23, "RPBE": 0.26}, {"member": "Rh(111)", "rev-vdW-DF2": 1.08, "r²SCAN+rVV10": 1.02, "optB88-vdW": 1.12, "RPBE": 1.21}, {"member": "RhAl(110)", "rev-vdW-DF2": 0.94, "r²SCAN+rVV10": 0.97, "optB88-vdW": 0.98, "RPBE": 1.11}, {"member": "Ru(0001)", "rev-vdW-DF2": 0.88, "r²SCAN+rVV10": 0.87, "optB88-vdW": 0.92, "RPBE": 0.91}, {"member": "Ru(10-11)", "rev-vdW-DF2": 0.76, "r²SCAN+rVV10": 0.75, "optB88-vdW": 0.77, "RPBE": 0.74}, {"member": "Ru(10-15)", "rev-vdW-DF2": 1.12, "r²SCAN+rVV10": 1.15, "optB88-vdW": 1.14, "RPBE": 1.14}, {"member": "RuAl(100)", "rev-vdW-DF2": 1.39, "r²SCAN+rVV10": 1.36, "optB88-vdW": 1.41, "RPBE": 1.36}, {"member": "RuAl(110)", "rev-vdW-DF2": 0.61, "r²SCAN+rVV10": 0.63, "optB88-vdW": 0.61, "RPBE": 0.58}, {"member": "ScSi(010)", "rev-vdW-DF2": 1.13, "r²SCAN+rVV10": 1.2, "optB88-vdW": 1.08, "RPBE": 0.93}, {"member": "TaSi₂(10-12)", "note": "CN* moves an atom of the slab by 1.36 Å, so it doesn't simply lie on the face as that was cut. The top moves an atom of the slab by 1.08 Å, so it doesn't simply lie on the face as that was cut. ", "rev-vdW-DF2": 1.34, "r²SCAN+rVV10": 1.4, "optB88-vdW": 1.33, "RPBE": 1.3}, {"member": "TiN(100)", "rev-vdW-DF2": 0.75, "r²SCAN+rVV10": 0.76, "optB88-vdW": 0.66, "RPBE": 0.51}, {"member": "TiSi(210)", "rev-vdW-DF2": 1.05, "r²SCAN+rVV10": 1.07, "optB88-vdW": 1.04, "RPBE": 0.93}, {"member": "Ti₅Si₃(0001)", "note": "CNH* has no spin in r²SCAN+rVV10, which would make the slab a stronger magnet. Its energy includes rev-vdW-DF2's change with spin less the clean slab's, of -0.02 eV. CNH* had the program's warning on its electronic state: unconfirmed state. CNH* has an atom of C sunk below the slab's outer ones, and lies 0.29 eV in rev-vdW-DF2 under its lowest pose without that. Sites under a face weren't sought, so another face's or fragment's may have been missed. CN* has no spin in r²SCAN+rVV10, which would make the slab a stronger magnet. Its energy includes rev-vdW-DF2's change with spin less the clean slab's, of 0.00 eV. CN* had the program's warning on its electronic state: unconfirmed state. H* has no spin in r²SCAN+rVV10, which would make the slab a stronger magnet. Its energy includes rev-vdW-DF2's change with spin less the clean slab's, of -0.03 eV. H* had the program's warning on its electronic state: changed order, unconfirmed state. The top has no spin in r²SCAN+rVV10, which would make the slab a stronger magnet. Its energy includes rev-vdW-DF2's change with spin less the clean slab's, of -0.02 eV. The top had the program's warning on its electronic state: changed order, unconfirmed state.", "rev-vdW-DF2": 0.03, "r²SCAN+rVV10": 0.02, "optB88-vdW": 0.05, "RPBE": 0.02}, {"member": "W(110)", "rev-vdW-DF2": 0.99, "r²SCAN+rVV10": 1.06, "optB88-vdW": 0.99, "RPBE": 0.9}, {"member": "ZrSi₂(021)", "rev-vdW-DF2": 0.75, "r²SCAN+rVV10": 0.74, "optB88-vdW": 0.76, "RPBE": 0.54}, {"member": "hexagonal MoSi₂(10-11)", "note": "CN* moves an atom of the slab by 0.99 Å, so it doesn't simply lie on the face as that was cut.", "rev-vdW-DF2": 1.18, "r²SCAN+rVV10": 1.31, "optB88-vdW": 1.23, "RPBE": 1.21}, {"member": "tetragonal MoSi₂(110)", "rev-vdW-DF2": 1.18, "r²SCAN+rVV10": 1.26, "optB88-vdW": 1.18, "RPBE": 1.13}, {"member": "tetragonal MoSi₂(112)", "rev-vdW-DF2": 1.18, "r²SCAN+rVV10": 1.3, "optB88-vdW": 1.13, "RPBE": 0.85}, {"member": "tetragonal WSi₂(112)", "note": "CNH* moves distant atoms of the slab by up to 0.55 Å, so its energy may include a change of the face itself.", "rev-vdW-DF2": 1.12, "r²SCAN+rVV10": 1.24, "optB88-vdW": 1.06, "RPBE": 0.8}, {"member": "β-Mo₂N(001)", "note": "CNH* had the program's warning on its electronic state: density in vacuum.", "rev-vdW-DF2": 0.84, "r²SCAN+rVV10": 0.85, "optB88-vdW": 0.83, "RPBE": 0.85}, {"member": "γ-TiAl(110)", "rev-vdW-DF2": 0.96, "r²SCAN+rVV10": 1.0, "optB88-vdW": 1.0, "RPBE": 0.96}, {"member": "δ-Ni₂Si(100)", "rev-vdW-DF2": 0.89, "r²SCAN+rVV10": 0.89, "optB88-vdW": 0.92, "RPBE": 0.88}, {"member": "ε-TaN(10-11)", "rev-vdW-DF2": 1.17, "r²SCAN+rVV10": 1.2, "optB88-vdW": 1.12, "RPBE": 0.96}, {"member": "η₂-CuAl(001)", "rev-vdW-DF2": 0.88, "r²SCAN+rVV10": 0.99, "optB88-vdW": 0.81, "RPBE": 0.62}, {"member": "θ-CuAl₂(001)", "note": "CN* moves an atom of the slab by 0.77 Å, so it doesn't simply lie on the face as that was cut. The top moves an atom of the slab by 0.84 Å, so it doesn't simply lie on the face as that was cut.", "rev-vdW-DF2": 1.01, "r²SCAN+rVV10": 1.03, "optB88-vdW": 0.93, "RPBE": 0.98}, {"member": "θ-CuAl₂(101)", "rev-vdW-DF2": 1.22, "r²SCAN+rVV10": 1.14, "optB88-vdW": 1.23, "RPBE": 0.92}], "agreement": {"margin": 0.05, "all methods but RPBE": {"on_each_member's_sign": {"agree": 59, "disagree": 0, "too_close_to_tell": 1}, "on_each_pair's_order": {"agree": 1303, "disagree": 68, "too_close_to_tell": 399}}, "all methods": {"on_each_member's_sign": {"agree": 59, "disagree": 0, "too_close_to_tell": 1}, "on_each_pair's_order": {"agree": 1100, "disagree": 266, "too_close_to_tell": 404}}, "r²SCAN+rVV10 against rev-vdW-DF2": {"on_each_member's_sign": {"agree": 59, "disagree": 0, "too_close_to_tell": 1}, "on_each_pair's_order": {"agree": 1397, "disagree": 27, "too_close_to_tell": 346}, "mean_difference": 0.0247, "mean_absolute_difference_as_percent_of_the_mean_size": 6.3, "mean_absolute_difference_in_changes_between_members_as_percent_of_their_mean_size": 31.5}, "optB88-vdW against rev-vdW-DF2": {"on_each_member's_sign": {"agree": 59, "disagree": 0, "too_close_to_tell": 1}, "on_each_pair's_order": {"agree": 1418, "disagree": 4, "too_close_to_tell": 348}, "mean_difference": 0.0112, "mean_absolute_difference_as_percent_of_the_mean_size": 3.6, "mean_absolute_difference_in_changes_between_members_as_percent_of_their_mean_size": 18.5}, "RPBE against rev-vdW-DF2": {"on_each_member's_sign": {"agree": 59, "disagree": 0, "too_close_to_tell": 1}, "on_each_pair's_order": {"agree": 1218, "disagree": 158, "too_close_to_tell": 394}, "mean_difference": -0.0177, "mean_absolute_difference_as_percent_of_the_mean_size": 11.1, "mean_absolute_difference_in_changes_between_members_as_percent_of_their_mean_size": 57.8}}}]}